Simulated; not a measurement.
{"formula": "BaSrAg2Te2F2", "space_group": "P4mm", "property": "point defect", "of": {"defect": "O on F's site"}, "method": {"name": "DD-RSH-CAM supercell at one k-point, with the atoms held where r²SCAN left them after a search in PBEsol, and corrected for its size", "program": "VASP 6.6.1, with our DFT code for the band gap and the permittivities, and pydefect 0.10.1 for the correction", "known_error": "Four deep acceptors' levels were 0.4 to 1.2 eV deeper than measured."}, "notes": ["Charges from +1 to −1 were calculated, in a supercell of 48 atoms whose images lie 9.9 Å apart. There, at one mean-value k-point, away from Γ, VASP relaxed eight defect structures with PBEsol, and then, with r²SCAN, the best at each charge that the defect held. A relaxation stops, often at its first step in the second functional, once it is predicted to gain under 4 meV more in the first or 8 meV in the second, and that gain is counted. One that runs out of steps may have up to 50 meV left. The size correction (after Kumagai and Oba) uses a static permittivity of 13.2 to 13.9 by axis.", "Only the nearest neighbours are listed, so longer bonds may be left out.", "A shallow level's depth isn't the hybrid's own, since the model takes its mass and permittivity from the study in r²SCAN. In our tests on seven alkali halides, DD-RSH-CAM's gap was within 0.45 eV of the measured one in five, and 0.8 and 1.3 eV too wide in the two fluorides. So this gap may be too wide, and levels may lie nearer one edge or both than is given.", "The remaining notes are on the crystal's structure and ground state.", "r²SCAN puts Cu's and Ag's filled d levels too high, so such a compound's gap is typically 0.6 to 1.1 eV too narrow, and can close.", "With spin–orbit coupling a gap in r²SCAN is usually too narrow, so it needn't be nearer the real one than the gap without."], "caution": "Some of these results are doubtful; see the notes after them.", "values": {"host_band_gap_eV": 2.86, "stable_charges": [0, -1], "transition_levels": [{"charges": "0/-1", "above_valence_band_eV": 0.07, "below_conduction_band_eV": 2.8, "kind": "shallow acceptor"}]}, "structure": {"cell": {"a": 4.439, "c": 9.715}, "sites": [["Ag", "2c", 0.5, 0, 0], ["Ba", "1a", 0, 0, 0.3634], ["Sr", "1b", 0.5, 0.5, 0.6436], ["Te", "1a", 0, 0, 0.8091], ["Te", "1b", 0.5, 0.5, 0.1925], ["F", "2c", 0.5, 0, 0.5159]], "relaxed_in": "r²SCAN", "starting_structure": "a calculated one from the Open Quantum Materials Database"}, "ground_state": {"method": "r²SCAN", "program": "our DFT code", "energy_above_hull_meV_per_atom": 7, "magnetic_order": "none"}, "notes_on_the_results": {"notes": ["VASP then ran DD-RSH-CAM on two of the defect's structures and on the perfect cell, with the atoms held. Those are the states that were stable in r²SCAN or might become so, and the hybrid hasn't tested any other charge. The valence-band top is the perfect cell's highest level, moved by r²SCAN's step from its k-point to the true top, and the gap of 2.9 eV is DD-RSH-CAM's by our DFT code. These values leave out spin–orbit coupling, which narrows the ground state's gap by 0.20 eV. DD-RSH-CAM's share of exact exchange falls from 100% at short range to 18% at long range, which is the inverse of the crystal's electronic permittivity, and is half way between at 0.4 Å.", "As the Fermi level rises through the gap, the defect's charge goes from 0 to −1. (0/−1) is shallow: no deeper state of its hole was found, and a hydrogen-like model with a calculated band mass of 0.88 free-electron masses binds it by roughly 0.066 eV. No positive state was found to be stable in the gap.", "Counting from the valence-band top, the study from r²SCAN's energies, in HSE06's gap of 2.3 eV, has (0/−1) shallow, about 0.066 eV from the valence-band top by a hydrogen-like model.", "At a charge of −1, it has 2 Sr at 2.40 Å and 2 Ba at 2.56 Å, where F had 2 Sr at 2.54 Å and 2 Ba at 2.67 Å.", "In DD-RSH-CAM some of the charge is in a band at a charge of 0, so that state is left out.", "These further numbers aren't settled. A state at a charge of 0 isn't counted, since some of the charge is in a band. If it is counted, then by DD-RSH-CAM's own states, at 0 and −1, (0/−1) lies 0.49 eV above the valence-band top. The energy of so spread a hole depends on the cell. At its one k-point, the perfect crystal's highest filled level lies 0.10 eV below the valence-band top, and the hole gains up to 0.30 eV by exchange with itself."]}, "run_times": {"this_property": ["Our DFT code, r²SCAN DFPT permittivity and Born charges with their ground state (8 atoms, 72 k-points, 200-point k-mesh for the density and further k-points of its own for the field's response): 92 s on 4 vCPUs (AMD EPYC).", "Our DFT code, RPA@r²SCAN dielectric matrix at one q-point with its ground state (8 atoms, 4 k-points, 799 empty bands, 150 eV screening cutoff): 16 s on 16 vCPUs (AMD EPYC).", "Our DFT code, DD-RSH-CAM single point (8 atoms, 75 k-points): 49 s on 16 vCPUs (Intel Xeon).", "Our DFT code, DD-RSH-CAM's screened stand-in single point with band energies (8 atoms, 75 k-points, bands at 1 k-point): 43 s on 16 vCPUs (AMD EPYC).", "Our DFT code, r²SCAN single point (8 atoms, 75 k-points): 8 s on 4 vCPUs (AMD EPYC).", "Our DFT code, HSE06 single point with band energies (8 atoms, 75 k-points, bands at 1 k-point): 39 s on 16 vCPUs (AMD EPYC).", "Our DFT code, r²SCAN single point with band energies (8 atoms, 147 k-points, bands at 4 k-points): 11 s on 4 vCPUs (AMD EPYC).", "Our DFT code, r²SCAN DFPT Γ-point phonons, permittivity and Born charges with their ground state (8 atoms, 72 k-points, 200-point k-mesh for the density and further k-points of its own for the field's response): 34 s on 16 vCPUs (AMD EPYC).", "pydefect, finite-size charge corrections, 8 runs: 2 to 3 s each on 4 vCPUs, summing to 17 s.", "Its runs, timed or not, include those on the perfect crystal, and the semilocal search for the defect's structures."]}}